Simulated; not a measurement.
{"formula": "Mg4Sn3", "space_group": "Immm", "property": "optical response and colour of a metal", "method": {"name": "r²SCAN", "program": "dft", "known_error": "In our tests on 21 metals, its reflectance near 633 nm missed the measured one by 4 percentage points in the median, but by 19 to 28 in copper, TiN and AuAl₂, and in an earlier test by 38 in VN."}, "notes": ["The spectrum is that of independent particles, without local fields or spin–orbit coupling. The free electrons' damping isn't calculated, but taken as 0.1 eV. The transitions between bands are smeared by 0.1 eV, and their lifetimes, which would smooth peaks and dips, are left out.", "A reflectance is a flat surface's at normal incidence, and the colour is that of its mirror reflection in daylight. They and ε are means over polarisations. The film is free-standing and has that mean ε, and the sunlight is AM1.5G. The sphere is far smaller than the wavelength, and a value for a range is a mean over photon energy. The dip is the lowest clear local minimum from 390 to 750 nm, and its place is only rough.", "The lowest plasmon is taken as the first energy at which ε₁ rises through zero with an ε₂ under 2, or under 5 if that zero is sharp. The strongest peak of energy loss can lie far higher. Over 8 eV ε₁ often grazes zero, so the plasmon can be many eV wide, and another zero could have counted. Its energy hasn't been tested against measurement.", "The remaining notes are on the crystal's structure and ground state.", "r²SCAN puts grey tin, the reference for Sn, about 0.1 eV per atom too far below white tin, the metal (against the real difference in Mehl et al., arXiv:2010.07168). So a metal's formation energy can be about 0.1 eV too high for each Sn atom, as our fit to measured intermetallics also finds, with a wide scatter. That changes its energy above the hull only where elemental Sn is a competing phase."], "values": {"unscreened_plasma_energy_of_free_electrons_eV": 7.68, "least_unscreened_plasma_energy_over_polarisations_eV": 6.65, "polarisation_of_plasmon_and_onset": "along a", "lowest_plasmon_eV": 12.69, "interband_onset_eV": null, "reflectance_percent": {"450 nm": 78, "550 nm": 75, "633 nm": 68, "650 nm": 68}, "permittivity_at_633_nm": {"ε1": -3.3, "ε2": 26}, "dip_in_reflectance": {"wavelength_nm": 630, "reflectance_percent": 67}, "interband_ε2": {"0.5 eV": 101, "0.75 eV": 61, "1 eV": 30, "1.25 eV": 20, "1.5 eV": 16, "2 eV": 28, "3 eV": 12, "5 eV": 2.4}, "plasmonic_quality_−ε1/ε2_at_633_nm": 0.13, "colour_CIELAB": {"L*": 89, "a*": -3, "b*": -4, "C*": 5}, "sunlight_absorbed_by_an_opaque_piece_percent": 22, "daylight_through_a_10_nm_film_percent": 12, "width_of_hyperbolic_range_eV": 0.0, "absorption_of_a_small_sphere_in_water_um2_per_um3": {"400 to 700 nm": 7.5, "700 to 1350 nm": 3.1}, "mean_interband_ε2_from_800_to_2500_nm": 42}, "structure": {"cell": {"a": 3.349, "b": 4.308, "c": 22.568}, "sites": [["Mg", "4i", 0, 0, 0.2875], ["Mg", "4i", 0, 0, 0.428], ["Sn", "2a", 0, 0, 0], ["Sn", "4i", 0, 0, 0.1494]], "relaxed_in": "r²SCAN", "starting_structure": "a calculated one from the Alexandria database"}, "ground_state": {"method": "r²SCAN", "program": "dft", "energy_above_hull_meV_per_atom": 138, "magnetic_order": "none"}, "notes_on_the_results": {"notes": ["The free electrons' plasma energy is 7.68 eV (9.2 along a, 6.6 along b and 7.0 along c). The plasmon is given for light polarised along a, where the crystal conducts best. With the transitions between bands, the lowest plasmon lies at 12.69 eV, where that polarisation's ε₁ rises through zero and ε₂, with the free electrons' part, is 0.13.", "Up to 8 eV, the mean ε₂ of the transitions between bands has a local peak of 35 at 2.2 eV. For light polarised along a, the ε₂ of the transitions between bands is already over 1 at 0.3 eV, the lowest energy that is looked at, so no onset is given. A clear window, in which it stays under 1 just above the plasmon, is looked for only where the plasmon lies under 5 eV.", "At 633 nm, by axis, ε is −15 + 19i along a, 23 + 37i along b and −18 + 21i along c. Depending on the polarisation, it reflects 70% along a, 59% along b and 73% along c, a contrast of 15 points by the unrounded values.", "The absorption of a small sphere of it in water has no strong, clear peak between 0.5 and 5 eV, but rises to 89 μm² per μm³ by 5 eV. The sphere's plasmon needs ε₁ near −3.5 and a small ε₂.", "From 1.39 eV to 2.15 eV, ε₁ is negative for one polarisation and positive for another. But to count as hyperbolic it has to be larger in size than ε₂ in both, and no such range is 0.05 eV wide. Within that stretch it comes nearest at 1.88 eV, where ε is −17 + 16i along a, 20 + 27i along b and −21 + 20i along c."]}, "run_times": {"this_property": ["r²SCAN single point with independent-particle optics (7 atoms, 392 k-points, 90 bands, k·p interpolation between the k-points): 2.2 min on 4 vCPUs (AMD EPYC)."]}}